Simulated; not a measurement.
{"formula": "FeP3O9", "space_group": "Cc", "property": "dielectric response", "method": {"name": "r²SCAN+U (U = 2.5 eV on Fe) finite displacements for the vibrations and the Born charges, by forces and Berry phases, and HSE06 perturbation theory for the electronic permittivity, at 0 K, in its magnetic order", "program": "dft", "known_error": "In our tests of this method on magnetic insulators in which HSE06 gave a value, most of them with a U, the electronic permittivity was typically 5% from the measured one (12 crystals, whose mean errors reached 10%), and the static one typically 7% (15, many measured at room temperature, whose mean errors reached 21%)."}, "notes": ["Perturbation theory here doesn't take r²SCAN with spin, so the electronic permittivity is HSE06's, on the same structure.", "The indices and the reflectance, at normal incidence, hold well below the gap and above the vibrations, and the polarisability is by Clausius and Mossotti's relation. A single permittivity is a mean over directions, and the single index and the reflectance follow from the mean electronic permittivity. The principal indices are listed lowest first, and the birefringence is their spread.", "Tensors have x along a and y in the plane of a and b, and a Born tensor is that of the atom at its site's listed position, with a row for each direction of the field. An element's sites are numbered in the structure's order.", "The listed frequencies are harmonic, at Γ and transverse, with each degenerate set given once. Stability away from Γ wasn't calculated.", "The static permittivity is for a cell that keeps its shape, so it leaves out any part from a piezoelectric strain.", "The remaining notes are on the crystal's structure and ground state.", "In our tests on oxides, the gap in r²SCAN with a U missed measured ones by 0.5 eV on average, and was about as often too wide as too narrow.", "r²SCAN+U can choose the wrong magnetic order, or give one to a crystal that really has none."], "values": {"static_permittivity": 6.98, "electronic_permittivity": 2.82, "ionic_permittivity": 4.16, "refractive_index": 1.68, "principal_refractive_indices": [1.673, 1.673, 1.692], "birefringence": 0.019, "reflectance_below_the_gap": 0.064, "electronic_polarisability_Å3_per_formula_unit": 14.4, "static_permittivity_tensor": [[7.03, 0, 0.07], [0, 7.14, 0], [0.07, 0, 6.79]], "electronic_permittivity_tensor": [[2.86, 0, -0.02], [0, 2.8, 0], [-0.02, 0, 2.81]], "born_charges_e": [{"site": "Fe1", "mean": 4.03, "tensor": [[4.12, -0.25, -0.52], [-0.05, 3.97, -0.12], [0.6, 0.37, 4.01]]}, {"site": "Fe2", "mean": 4.04, "tensor": [[4.1, 0.08, -0.48], [-0.07, 3.9, 0.32], [0.54, -0.25, 4.13]]}, {"site": "Fe3", "mean": 4.05, "tensor": [[4.09, -0.11, -0.55], [-0.06, 3.97, 0.09], [0.6, 0.09, 4.09]]}, {"site": "P1", "mean": 4.03, "tensor": [[4.17, 0.05, 0.64], [-0.31, 3.89, 0.6], [-0.83, -0.33, 4.04]]}, {"site": "P2", "mean": 4.07, "tensor": [[4.3, 0.16, 0.49], [0.19, 3.81, -0.62], [-0.8, 0.3, 4.11]]}, {"site": "P3", "mean": 4.09, "tensor": [[4.2, -0.66, -0.14], [0.62, 3.96, 0.27], [-0.52, -0.43, 4.11]]}, {"site": "P4", "mean": 4.15, "tensor": [[4.09, 0.32, 0.61], [-0.25, 4.58, -0.19], [0.06, 0.31, 3.76]]}, {"site": "P5", "mean": 4.11, "tensor": [[4.07, 0.43, 0.62], [-0.37, 4.55, -0.43], [0.06, 0.36, 3.71]]}, {"site": "P6", "mean": 4.16, "tensor": [[4.08, -0.32, 0.58], [0.26, 4.6, -0.04], [0.12, -0.16, 3.8]]}, {"site": "P7", "mean": 4.06, "tensor": [[4.1, 0.76, 0.08], [-0.71, 3.94, -0.15], [-0.6, 0.31, 4.13]]}, {"site": "P8", "mean": 4.09, "tensor": [[4.24, -0.62, -0.07], [0.57, 3.95, 0.22], [-0.53, -0.41, 4.08]]}, {"site": "P9", "mean": 4.01, "tensor": [[4.19, -0.06, 0.6], [-0.28, 3.78, 0.72], [-0.88, -0.32, 4.05]]}, {"site": "O1", "mean": -1.74, "tensor": [[-2.69, 0.48, 0.46], [0.67, -1.2, -0.29], [0.65, -0.2, -1.34]]}, {"site": "O2", "mean": -1.78, "tensor": [[-2.67, -0.69, 0.58], [-0.67, -1.27, 0.3], [0.72, 0.22, -1.4]]}, {"site": "O3", "mean": -1.78, "tensor": [[-2.73, -0.54, 0.66], [-0.69, -1.26, 0.22], [0.69, 0.34, -1.34]]}, {"site": "O4", "mean": -1.8, "tensor": [[-1.2, 0.02, -0.01], [-0.11, -1.78, 1.16], [0.22, 1.0, -2.42]]}, {"site": "O5", "mean": -1.77, "tensor": [[-1.24, -0.04, 0.02], [0.13, -1.91, -1.06], [0.26, -0.99, -2.16]]}, {"site": "O6", "mean": -1.78, "tensor": [[-1.19, -0.07, 0.04], [0.24, -1.95, -0.97], [0.18, -1.16, -2.19]]}, {"site": "O7", "mean": -1.78, "tensor": [[-1.62, -0.73, -0.74], [-0.64, -1.95, -0.83], [-0.62, -0.78, -1.78]]}, {"site": "O8", "mean": -1.76, "tensor": [[-1.63, 0.55, -0.81], [0.69, -1.78, 0.81], [-0.66, 0.55, -1.87]]}, {"site": "O9", "mean": -1.78, "tensor": [[-1.67, 0.64, -0.87], [0.67, -1.78, 0.83], [-0.75, 0.64, -1.9]]}, {"site": "O10", "mean": -1.93, "tensor": [[-2.03, 1.25, 0.48], [1.15, -2.56, -0.63], [0.51, -0.6, -1.19]]}, {"site": "O11", "mean": -1.87, "tensor": [[-1.29, 0.26, -0.81], [0.38, -1.34, 0.81], [-0.54, 0.76, -2.99]]}, {"site": "O12", "mean": -1.87, "tensor": [[-1.36, -0.29, -0.75], [-0.4, -1.41, -0.84], [-0.6, -0.79, -2.85]]}, {"site": "O13", "mean": -1.89, "tensor": [[-2.02, -1.29, 0.13], [-1.15, -2.49, 0.19], [0.37, 0.31, -1.17]]}, {"site": "O14", "mean": -1.91, "tensor": [[-2.17, 1.32, 0.08], [1.22, -2.44, -0.13], [0.33, -0.3, -1.13]]}, {"site": "O15", "mean": -1.89, "tensor": [[-2.12, -1.27, 0.07], [-1.19, -2.38, 0.09], [0.34, 0.27, -1.17]]}, {"site": "O16", "mean": -1.85, "tensor": [[-1.34, -0.25, -0.77], [-0.36, -1.36, -0.77], [-0.55, -0.72, -2.84]]}, {"site": "O17", "mean": -1.91, "tensor": [[-1.98, -1.19, 0.45], [-1.11, -2.58, 0.58], [0.52, 0.55, -1.16]]}, {"site": "O18", "mean": -1.91, "tensor": [[-2.14, 1.24, 0.37], [1.2, -2.49, -0.46], [0.46, -0.51, -1.11]]}, {"site": "O19", "mean": -1.75, "tensor": [[-1.61, -0.71, -0.7], [-0.57, -1.92, -0.76], [-0.63, -0.77, -1.72]]}, {"site": "O20", "mean": -1.76, "tensor": [[-1.64, 0.59, -0.8], [0.68, -1.79, 0.82], [-0.7, 0.58, -1.86]]}, {"site": "O21", "mean": -1.76, "tensor": [[-1.25, -0.08, 0.05], [0.25, -1.97, -0.98], [0.21, -1.09, -2.07]]}, {"site": "O22", "mean": -1.79, "tensor": [[-1.64, -0.73, -0.72], [-0.65, -1.95, -0.82], [-0.63, -0.76, -1.8]]}, {"site": "O23", "mean": -1.77, "tensor": [[-1.19, 0.05, 0.04], [-0.21, -1.88, 1.04], [0.18, 1.08, -2.25]]}, {"site": "O24", "mean": -1.78, "tensor": [[-1.23, 0.01, 0.02], [-0.11, -1.85, 1.14], [0.25, 0.96, -2.27]]}, {"site": "O25", "mean": -1.77, "tensor": [[-2.69, -0.51, 0.67], [-0.63, -1.23, 0.23], [0.71, 0.32, -1.39]]}, {"site": "O26", "mean": -1.73, "tensor": [[-2.72, 0.32, 0.53], [0.64, -1.19, -0.21], [0.6, -0.29, -1.29]]}, {"site": "O27", "mean": -1.74, "tensor": [[-2.65, 0.52, 0.48], [0.65, -1.2, -0.29], [0.66, -0.17, -1.37]]}], "infrared_active_frequencies_cm-1": [58, 60, 73, 80, 86, 89, 91, 96, 100, 100, 104, 107, 107, 115, 118, 122, 123, 126, 128, 129, 132, 134, 139, 142, 143, 146, 147, 154, 155, 159, 160, 162, 166, 166, 171, 173, 174, 175, 180, 188, 188, 193, 197, 199, 202, 205, 215, 216, 216, 217, 225, 227, 227, 233, 234, 238, 243, 245, 245, 252, 253, 256, 263, 264, 265, 271, 280, 282, 283, 285, 288, 291, 292, 296, 297, 300, 301, 306, 308, 310, 313, 316, 317, 320, 321, 325, 329, 331, 334, 341, 342, 349, 352, 355, 360, 362, 364, 369, 369, 380, 382, 383, 384, 385, 387, 387, 388, 397, 399, 407, 409, 414, 415, 420, 433, 436, 444, 446, 447, 451, 458, 461, 464, 468, 469, 475, 475, 485, 487, 490, 494, 494, 495, 501, 512, 517, 522, 523, 526, 528, 528, 531, 534, 537, 538, 539, 545, 547, 549, 553, 556, 563, 566, 591, 591, 593, 594, 599, 602, 660, 663, 665, 694, 697, 700, 701, 702, 711, 739, 742, 746, 758, 766, 766, 780, 781, 783, 940, 947, 948, 980, 991, 992, 1003, 1009, 1010, 1043, 1053, 1067, 1067, 1071, 1078, 1087, 1097, 1103, 1109, 1113, 1115, 1117, 1119, 1122, 1130, 1133, 1134, 1156, 1158, 1159, 1161, 1166, 1171, 1180, 1181, 1197, 1198, 1199, 1199, 1202, 1203, 1208, 1210, 1214, 1215, 1218, 1229, 1230, 1230, 1307, 1308, 1311, 1314, 1328], "permittivity_that_each_adds": [0.0, 0.0, 0.0, 0.0, 0.0, 0.0, 0.0, 0.0, 0.0, 0.0, 0.0, 0.01, 0.0, 0.0, 0.0, 0.01, 0.0, 0.0, 0.0, 0.0, 0.01, 0.0, 0.01, 0.04, 0.01, 0.0, 0.0, 0.0, 0.01, 0.0, 0.0, 0.01, 0.01, 0.0, 0.0, 0.01, 0.0, 0.01, 0.0, 0.03, 0.0, 0.03, 0.04, 0.01, 0.04, 0.0, 0.04, 0.01, 0.01, 0.02, 0.0, 0.04, 0.0, 0.01, 0.07, 0.0, 0.03, 0.02, 0.01, 0.07, 0.07, 0.07, 0.02, 0.31, 0.1, 0.02, 0.06, 0.17, 0.01, 0.07, 0.02, 0.18, 0.17, 0.16, 0.06, 0.0, 0.0, 0.1, 0.0, 0.02, 0.02, 0.05, 0.0, 0.0, 0.03, 0.01, 0.01, 0.0, 0.01, 0.0, 0.0, 0.01, 0.02, 0.0, 0.01, 0.0, 0.01, 0.0, 0.0, 0.0, 0.01, 0.04, 0.01, 0.01, 0.0, 0.01, 0.02, 0.01, 0.0, 0.04, 0.01, 0.0, 0.0, 0.03, 0.01, 0.01, 0.0, 0.0, 0.05, 0.0, 0.05, 0.0, 0.0, 0.06, 0.0, 0.0, 0.19, 0.01, 0.0, 0.0, 0.01, 0.0, 0.04, 0.02, 0.0, 0.0, 0.0, 0.01, 0.0, 0.03, 0.0, 0.0, 0.0, 0.0, 0.0, 0.01, 0.0, 0.11, 0.0, 0.0, 0.0, 0.0, 0.0, 0.01, 0.0, 0.0, 0.0, 0.0, 0.0, 0.0, 0.01, 0.0, 0.0, 0.02, 0.0, 0.01, 0.0, 0.0, 0.01, 0.0, 0.01, 0.02, 0.0, 0.0, 0.0, 0.0, 0.0, 0.03, 0.07, 0.0, 0.02, 0.06, 0.0, 0.0, 0.06, 0.0, 0.0, 0.13, 0.0, 0.0, 0.06, 0.0, 0.06, 0.0, 0.0, 0.0, 0.0, 0.0, 0.0, 0.01, 0.0, 0.0, 0.0, 0.0, 0.0, 0.0, 0.0, 0.0, 0.01, 0.0, 0.0, 0.0, 0.0, 0.0, 0.0, 0.0, 0.09, 0.0, 0.01, 0.0, 0.04, 0.0, 0.04, 0.07, 0.0, 0.0, 0.0, 0.0, 0.0, 0.0, 0.0], "other_optical_frequencies_cm-1": [], "highest_polar_longitudinal_frequency_cm-1": 1329}, "structure": {"cell": {"a": 13.205, "b": 19.171, "c": 9.456, "beta": 126.96}, "sites": [["Fe", "4a", 0, 0.0786, 0], ["Fe", "4a", 0.0022, 0.4108, 0.0027], ["Fe", "4a", 0.4811, 0.2564, 0.9662], ["P", "4a", 0.1295, 0.1949, 0.3043], ["P", "4a", 0.131, 0.1365, 0.8134], ["P", "4a", 0.1442, 0.4728, 0.8358], ["P", "4a", 0.2245, 0.3552, 0.708], ["P", "4a", 0.2522, 0.3136, 0.256], ["P", "4a", 0.266, 0.0206, 0.7769], ["P", "4a", 0.3479, 0.1379, 0.6556], ["P", "4a", 0.352, 0.1989, 0.1529], ["P", "4a", 0.3627, 0.469, 0.6765], ["O", "4a", 0.0184, 0.2132, 0.3006], ["O", "4a", 0.0314, 0.1084, 0.8261], ["O", "4a", 0.0477, 0.4644, 0.8683], ["O", "4a", 0.0883, 0.1688, 0.6427], ["O", "4a", 0.1004, 0.1622, 0.1405], ["O", "4a", 0.1265, 0.4691, 0.2187], ["O", "4a", 0.1294, 0.3073, 0.565], ["O", "4a", 0.1329, 0.3365, 0.0843], ["O", "4a", 0.1511, 0.0141, 0.1232], ["O", "4a", 0.1523, 0.401, 0.761], ["O", "4a", 0.2168, 0.1435, 0.4647], ["O", "4a", 0.2163, 0.1912, 0.9675], ["O", "4a", 0.2209, 0.26, 0.3548], ["O", "4a", 0.232, 0.0772, 0.8652], ["O", "4a", 0.2622, 0.4079, 0.6158], ["O", "4a", 0.2813, 0.4763, 0.021], ["O", "4a", 0.3329, 0.0625, 0.709], ["O", "4a", 0.3348, 0.2712, 0.2159], ["O", "4a", 0.3383, 0.3672, 0.3875], ["O", "4a", 0.3399, 0.3254, 0.8723], ["O", "4a", 0.3546, 0.1903, 0.7773], ["O", "4a", 0.3654, 0.0225, 0.4297], ["O", "4a", 0.3743, 0.1428, 0.2775], ["O", "4a", 0.3958, 0.5013, 0.3451], ["O", "4a", 0.4514, 0.21, 0.1268], ["O", "4a", 0.4544, 0.1377, 0.6417], ["O", "4a", 0.4718, 0.4462, 0.6792]], "relaxed_in": "r²SCAN+U (U = 2.5 eV on Fe)", "starting_structure": "a measured one from the Crystallography Open Database"}, "ground_state": {"method": "r²SCAN+U", "program": "dft", "energy_above_hull_meV_per_atom": 0, "magnetic_order": "antiferromagnetic"}, "notes_on_the_results": {"notes": ["Of the 4.16 that the ions add to the mean permittivity, 0.31 comes from the vibration at 264 cm⁻¹ (kinetic energy 56% O, 32% Fe and 12% P). The polar vibrations' mean frequency, weighted by what each adds and taken over inverse squares, is 321 cm⁻¹. That leaves out those under 155 cm⁻¹, which together add only 0.10.", "The lowest optical vibration's kinetic energy is 69% O, 21% P and 11% Fe, and the highest one's 59% O and 41% P.", "For comparison, the crystal was relaxed again and calculated wholly in PBEsol, with a U of 3.5 eV on Fe. Its volume there is 0.9% larger. Its gap on the k-mesh is then 2.45 eV. That gives a mean electronic permittivity of 3.26 and a static one of 8.04, with the lowest vibration at 56 cm⁻¹. That relaxation, and any run in PBEsol with phonons or Berry phases, count in this record's times, but not in its values."]}, "run_times": {"this_property": ["r²SCAN+U finite-difference Γ-point phonons with their ground state (78 atoms, 12 k-points, spin-polarised): 46 min on one H100 GPU.", "r²SCAN+U single point with Berry-phase polarisation, 172 runs (78 atoms, 3×3×3 k-mesh, spin-polarised): 8.5 to 30 min each on 16 vCPUs, summing to 42 h.", "r²SCAN+U single point with Berry-phase polarisation, 63 runs (78 atoms, 3×3×3 k-mesh, spin-polarised): 69 to 85 s each on one H100 GPU, summing to 74 min.", "HSE06 single point (78 atoms, 4 k-points, spin-polarised): 1.9 min on 16 vCPUs (AMD EPYC).", "HSE06 DFPT permittivity and Born charges with their ground state (78 atoms, 4 k-points, spin-polarised): 59 min on 32 vCPUs (AMD EPYC).", "PBEsol+U single point (78 atoms, 12 k-points, spin-polarised): 89 s on 4 vCPUs (Intel Xeon 6975P-C).", "PBEsol+U single point (78 atoms, 40 k-points, spin-polarised): 6 s on one H100 GPU.", "PBEsol+U relaxation (78 atoms, 12 k-points, spin-polarised, 6 steps): 6 s on one H100 GPU.", "PBEsol+U single point with band energies (78 atoms, 40 k-points, bands at 76 k-points, spin-polarised): 11 s on one H100 GPU.", "PBEsol+U single point with band energies (78 atoms, 40 k-points, bands at 16 k-points, spin-polarised): 3.0 min on 16 vCPUs (AMD EPYC).", "PBEsol+U DFPT Γ-point phonons, permittivity and Born charges with their ground state (78 atoms, 16 k-points, further k-points of its own for the field's response, spin-polarised): 6.4 h on 16 vCPUs (Intel Xeon Platinum 8259CL).", "Together these used 811 vCPU-hours and 2.0 h of an H100."]}}